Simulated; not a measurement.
{"formula": "Y8Co5", "space_group": "P2_1/c", "property": "relaxed structure and formation energy", "method": {"name": "r²SCAN", "program": "dft", "known_error": "On magnetic metals in our tests, it missed measured formation enthalpies by 0.08 eV per atom and volumes by 2% on average. Its competing phases and elements may have used any of our builds. Put on one zero, their energies agreed within 0.13 meV per atom in nine of ten, but about one magnetic run in fifty ended in another state."}, "notes": ["A learned potential took the relaxation's first steps, and DFT finished it. No distortion of lower symmetry was looked for, except any that an order of spins or orbitals brings, so the crystal may be unstable against one.", "The hull is built from a list of measured and predicted phases of these elements, in the same method. Most of those were relaxed by a learned potential and then loosely by DFT, which in a few left the potential's cell as it was.", "In our tests the cohesive energies of 22 transition metals missed by 0.4 eV per atom on average, and a compound carries its elements' errors in proportion.", "The states at the Fermi level are averaged over about 0.1 eV.", "A label such as Y1 counts that element's sites, in the structure's order.", "The formation energy is relative to hcp Y (ferromagnetic in r²SCAN, unlike the real metal; the moments lower that metal by about 40 meV per Y atom) and ferromagnetic fcc Co (lower in r²SCAN than its usual form).", "Our list of phases has no other structure of this formula, so none was compared.", "r²SCAN puts the magnetic metals Cr, Fe and Co too low in energy beside many of their compounds, so one that has been made can seem unstable, most of all where that element is among its competing phases. In our tests, the formation energies of CoSb, Co₂P, Zr₂Co, HfCo₂, FeGe, FeSi and Cr₃Si lay about 0.1 to 0.2 eV per atom above measured ones, but those of Pt's alloys with Cr or Fe (CrPt₃, FePt, FePt₃ and Fe₃Pt) lay about as far below.", "r²SCAN can give a metal moments that are too large, or that the real one lacks, and can choose the wrong order."], "structure": {"cell": {"a": 7.119, "b": 7.251, "c": 24.562, "beta": 101.61}, "sites": [["Y", "4e", -0.0025, 0.1807, 0.1656], ["Y", "4e", 0.134, 0.0157, 0.5651], ["Y", "4e", 0.1798, 0.6899, 0.197], ["Y", "4e", 0.2246, 0.1573, 0.9431], ["Y", "4e", 0.3269, 0.1807, 0.8002], ["Y", "4e", 0.307, 0.5438, 0.5828], ["Y", "4e", 0.3571, 0.686, 0.9626], ["Y", "4e", 0.478, 0.6754, 0.8249], ["Co", "4e", 0.0173, 0.6432, 0.4834], ["Co", "4e", 0.1273, 0.5216, 0.7734], ["Co", "4e", 0.1724, 0.0517, 0.364], ["Co", "4e", 0.3435, 0.0265, 0.2188], ["Co", "4e", 0.4839, 0.1079, 0.4051]], "relaxed_in": "r²SCAN", "before_relaxation": {"source": "a measured one from the Crystallography Open Database", "space_group": "P2_1/c", "cell": {"a": 7.058, "b": 7.286, "c": 24.77, "beta": 102.11}, "sites": [["Y", "4e", 0, 0.181, 0.163], ["Y", "4e", 0.141, 0.024, 0.564], ["Y", "4e", 0.188, 0.682, 0.196], ["Y", "4e", 0.212, 0.165, 0.941], ["Y", "4e", 0.308, 0.185, 0.798], ["Y", "4e", 0.315, 0.544, 0.585], ["Y", "4e", 0.36, 0.685, 0.963], ["Y", "4e", 0.471, 0.673, 0.823], ["Co", "4e", 0.025, 0.642, 0.479], ["Co", "4e", 0.097, 0.53, 0.765], ["Co", "4e", 0.165, 0.028, 0.367], ["Co", "4e", 0.363, 0.029, 0.218], ["Co", "4e", 0.489, 0.116, 0.405]]}}, "values": {"formation_energy_eV_per_atom": -0.048, "energy_above_hull_meV_per_atom": 42, "cohesive_energy_eV_per_atom": 4.4, "band_gap_eV": 0.0, "states_at_fermi_level_per_eV_per_atom": 0.76, "unenhanced_sommerfeld_coefficient_mJ_per_K2_per_mol_of_atoms": 1.79, "density_g_per_cm3": 5.38, "volume_Å3_per_atom": 23.88, "magnetic_order": "antiferromagnetic", "kind_of_order_is_decided_in_this_method": true, "net_moment_μB_per_formula_unit": 0.0, "dimensions_of_bonding": 3, "is_polar": false, "nearest_neighbours_Å": {"Co–Co": 2.25, "Y–Co": 2.71}, "neighbours": {"Y1": "4 Co at 2.78 to 3.01 Å and 11 Y at 3.58 to 3.94 Å [1 more Co at 3.65 Å]", "Y2": "4 Co at 2.82 to 3.37 Å and 8 Y at 3.39 to 3.64 Å", "Y3": "4 Co (1 at 2.71, 1 at 2.83 and 2 at 2.88 Å) and 10 Y at 3.52 to 3.94 Å [2 more Co at 3.79 to 3.85 Å]", "Y4": "4 Co at 2.73 to 2.91 Å and 8 Y at 3.55 to 3.80 Å", "Y5": "6 Co (5 at 2.85 to 3.01 and 1 at 3.56 Å) and 10 Y at 3.61 to 3.83 Å", "Y6": "4 Co (3 at 2.88 to 2.95 and 1 at 3.34 Å) and 8 Y at 3.61 to 3.67 Å", "Y7": "4 Co at 2.80 to 3.27 Å and 9 Y at 3.55 to 3.84 Å", "Y8": "5 Co at 2.79 to 3.03 Å and 10 Y at 3.56 to 3.84 Å", "Co1 and Co4": "1 Co at 2.26 Å and 7 Y (6 at 2.71 to 2.97 and 1 at 3.34 to 3.37 Å)", "Co2": "2 Co at 2.25 and 2.26 Å (125° apart) and 7 Y (6 at 2.79 to 3.01 and 1 at 3.56 Å)", "Co3": "2 Co at 2.25 and 2.28 Å (114° apart) and 7 Y at 2.83 to 3.09 Å", "Co5": "1 Co at 2.28 Å and 7 Y at 2.80 to 3.27 Å"}, "lowest_mixture_of_other_formulas": [{"formula": "YCo", "space_group": "R-3m", "share_of_atoms": 0.769, "formation_energy_eV_per_atom": -0.116, "structure_is_from": "the Materials Project"}, {"formula": "Y", "share_of_atoms": 0.231}], "energy_above_that_mixture_meV_per_atom": 42}, "measured": ["Measured at an unlisted temperature: a = 7.058 Å, b = 7.286 Å, c = 24.770 Å and β = 102.11° (Moreau et al., Acta Crystallographica B 32, 496, 1976; COD 2106159). The relaxed volume is 0.3% smaller. In the measured cell, the relaxed fractional coordinates put every atom within 0.28 Å of its measured place. One Co atom's 2 nearest Co in the measured crystal lie at a mean of 2.48 Å, and in the relaxed one the same atoms lie at a mean of 2.25 Å. Either the calculation or the measurement may be at fault, since published coordinates are often much less sure than the cell.", "Measured: volume 23.95 Å³/atom (diffraction)."], "notes_on_the_results": {"notes": ["The relaxed crystal is itself among the listed phases, one from the Materials Project, and the Materials Project or the COD lists a sample in its space group."]}, "run_times": {"relaxation_and_ground_state": ["The learned potential PET-OMat, first guess at the structure, which DFT may not use (52 atoms): 12 s on 4 vCPUs (AMD EPYC).", "r²SCAN single point, 67 runs: from 35 s (52 atoms, 40 k-points, light settings) to 14 min (52 atoms, 40 k-points, spin-polarised, light settings) on 16 vCPUs (AMD EPYC), summing to 5.5 h.", "r²SCAN relaxation, 3 runs (52 atoms, 40 k-points, spin-polarised): from 5.7 min (10 steps) to 13 min (8 steps) on 16 vCPUs (AMD EPYC), summing to 25 min.", "r²SCAN single point, with its SCF unconverged, 10 runs (spin-polarised, light settings): from 34 min (52 atoms, 40 k-points) to 3.4 h (104 atoms, 24 k-points) on 16 vCPUs (AMD EPYC), summing to 12 h.", "r²SCAN single point, 10 runs (spin-polarised, light settings): from 29 min (52 atoms, 40 k-points) to 2.1 h (104 atoms, 24 k-points) on 32 vCPUs (Intel Xeon), summing to 11 h.", "r²SCAN single point with band energies (52 atoms, 84 k-points, bands at 106 k-points, spin-polarised): 8.1 min on 16 vCPUs (AMD EPYC).", "Together these used 647 vCPU-hours."]}}